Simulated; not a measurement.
{"formula": "CsSbF6", "space_group": "R-3", "property": "point defect", "of": {"defect": "interstitial H"}, "method": {"name": "DD-RSH-CAM supercell at one k-point, with the atoms held where r²SCAN left them after a search in PBEsol, and corrected for its size", "program": "Our DFT code for the hybrid's energies, with VASP 6.6.1 for the search and the defect's orbitals, our DFT code for the band gap and the permittivities, and pydefect 0.10.1 for the correction", "known_error": "Hydrogen's levels were 0.13 eV from measured ones on average in eight semiconductors, though in wide gaps it came out deep where a shallow state is also seen. Those checks against measurement, and any on this hybrid's levels in the notes, took its energies from VASP, and weren't repeated with our DFT code's, which are used here."}, "notes": ["Charges from +1 to −3 were calculated, in a supercell of 48 atoms whose images lie 9.5 Å apart. There, at one mean-value k-point, away from Γ, VASP relaxed 16 defect structures with PBEsol, and then, with r²SCAN, the best at each charge that the defect held. A relaxation stops, often at its first step in the second functional, once it is predicted to gain under 4 meV more in the first or 8 meV in the second, and that gain is counted. One that runs out of steps may have up to 50 meV left. The size correction (after Kumagai and Oba) uses a static permittivity of 4.6 to 4.8 by axis.", "The study in r²SCAN has these doubts. A charge more negative than −1 would be unusual for this defect, and isn't counted. Its last electrons may be trapped on the host's atoms beside it. Whether a charge more negative than −1 is stable isn't known, since that turns on an energy that this method can't give. The hybrid ran only on its structures, so a level beside a charge of −3 isn't settled here either.", "Only its likeliest places were calculated, so a lower one may have been missed. Only the nearest neighbours are listed, so longer bonds may be left out.", "The remaining notes are on the crystal's structure and ground state.", "The gap of a halide in r²SCAN is typically 25 to 35% too narrow, by our tests."], "caution": "Some of these results are doubtful; see the notes after them.", "values": {"host_band_gap_eV": 12.42, "stable_charges": [1, 0, -1], "further_charges_may_be_stable": true, "transition_levels": [{"charges": "+1/0", "above_valence_band_eV": 9.1, "below_conduction_band_eV": 3.32}, {"charges": "0/-1", "above_valence_band_eV": 9.16, "below_conduction_band_eV": 3.26}]}, "structure": {"cell": {"a": 7.867, "c": 8.088}, "sites": [["Cs", "3a", 0, 0, 0], ["Sb", "3b", 0, 0, 0.5], ["F", "18f", 0.051, 0.2156, 0.6376]], "relaxed_in": "r²SCAN", "starting_structure": "a measured one from the Crystallography Open Database"}, "ground_state": {"method": "r²SCAN", "program": "our DFT code", "energy_above_hull_meV_per_atom": 0, "magnetic_order": "none"}, "notes_on_the_results": {"notes": ["VASP then ran DD-RSH-CAM on five of the defect's structures and on the perfect cell, with the atoms held. Those are the states that were stable in r²SCAN or might become so, and the hybrid hasn't tested any other charge. The valence-band top is the perfect cell's highest level, moved by r²SCAN's step from its k-point to the true top, and the gap of 12.4 eV is DD-RSH-CAM's by our DFT code. These values leave out spin–orbit coupling, which hardly changes the ground state's gap. DD-RSH-CAM's share of exact exchange falls from 100% at short range to 49% at long range, which is the inverse of the crystal's electronic permittivity, and is half way between at 0.3 Å. Our DFT code then ran each of VASP's DD-RSH-CAM supercells again, with its own PAW files, starting from VASP's spins, and sought no other spin. The hybrid's energies and forces, the potentials for its size corrections and the perfect cell's levels are all our DFT code's. VASP's runs give only the shapes and heights of the defect's orbitals, which decide whether a state counts, and the atoms' shares of the spin.", "As the Fermi level rises through the gap, the defect's charge seems to go from +1 to 0, then −1, then −3. (+1/0) lies 9.10 eV above the valence-band top and 3.32 eV below the conduction-band bottom. (0/−1) lies 9.16 eV above the valence-band top and 3.26 eV below the conduction-band bottom. (−1/−3) isn't settled, and came out 11.34 eV above the valence-band top and 1.08 eV below the conduction-band bottom. It takes more than one electron at once (negative U), and there the charge −2 lies 0.55 eV higher.", "Counting from the valence-band top, the study from r²SCAN's energies, in HSE06's gap of 7.9 eV, has (+1/0) at 5.56 eV; (0/−1) at 5.89 eV; (−1/−3) at 7.73 eV. That puts (+1/0) 2.29 eV, (0/−1) 1.97 eV and (−1/−3) 0.12 eV below HSE06's conduction-band bottom. Not all of that study's levels are settled.", "At a charge of +1, it has 2 F at 1.13 to 1.18 Å. At a charge of 0, with one unpaired electron and 45% of the atoms' spin on one Sb, it has 1 F at 0.97 Å, and one F atom has moved 1.0 Å towards it. At a charge of −1, it has 1 F at 0.96 Å, and one F atom has moved 1.3 Å towards it. At a charge of −3, it has 2 F at 1.14 Å, and one F atom has moved 1.7 Å towards it.", "At a charge of −3, DD-RSH-CAM leaves a force of 2.3 eV/Å, net of any in the perfect cell, on an atom, so that state might gain up to some tenths of an eV by relaxing.", "The charge 0 is stable by only 0.03 eV, which is within this method's error, so it may not be stable at all. In our tests on seven alkali halides, DD-RSH-CAM's gap was within 0.45 eV of the measured one in five, and 0.8 and 1.3 eV too wide in the two fluorides. So this gap may be too wide, and levels may lie nearer one edge or both than is given."]}, "run_times": {"this_property": ["Our DFT code, r²SCAN DFPT permittivity and Born charges with their ground state (8 atoms, 81 k-points, further k-points of its own for the field's response): 5 s on 16 vCPUs (AMD EPYC).", "Our DFT code, RPA@r²SCAN dielectric matrix at one q-point with its ground state (8 atoms, 4 k-points, 1,297 empty bands, 150 eV screening cutoff): 9 s on 16 vCPUs (Intel Xeon).", "Our DFT code, DD-RSH-CAM single point (8 atoms, 54 k-points): 24 s on 16 vCPUs (Intel Xeon).", "Our DFT code, DD-RSH-CAM's screened stand-in single point with band energies (8 atoms, 54 k-points, bands at 1 k-point): 25 s on 16 vCPUs (Intel Xeon).", "Our DFT code, r²SCAN single point (8 atoms, 81 k-points): 8 s on 4 vCPUs (Intel Xeon).", "Our DFT code, HSE06 single point with band energies (8 atoms, 54 k-points, bands at 1 k-point): 19 s on 16 vCPUs (AMD EPYC).", "Our DFT code, r²SCAN single point with band energies (8 atoms, 128 k-points, bands at 4 k-points): 13 s on 4 vCPUs (Intel Xeon).", "Our DFT code, r²SCAN DFPT Γ-point phonons, permittivity and Born charges with their ground state (8 atoms, 81 k-points, further k-points of its own for the field's response): 20 s on 16 vCPUs (AMD EPYC).", "pydefect, finite-size charge corrections, 27 runs: 1 to 4 s each on 4 vCPUs, summing to 57 s.", "Our DFT code, DD-RSH-CAM single point of a supercell, 6 runs (1 k-point): from 1.9 min (49 atoms) to 4.9 min (48 atoms) on 4 vCPUs (Intel Xeon), summing to 22 min.", "Its runs, timed or not, include those on the perfect crystal, and the semilocal search for the defect's structures."]}}